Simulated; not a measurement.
{"formula": "SrTa2O6", "space_group": "Pnma", "property": "relaxed structure and ground state", "method": {"name": "r²SCAN", "program": "ABINIT 10.8.3", "in_general": "The crystal is relaxed with density functional theory in ABINIT, a plane-wave PAW code, using r²SCAN, a meta-GGA functional, with spin. DFT starts from a learned potential's guess (PET-MAD or PET-OMat) where that lies near the starting structure, and from the starting structure too where the guess goes far. A few collinear magnetic orders are tried wherever a moment survives, and the relaxation keeps the starting symmetry unless such an order lowers it. All this is at 0 K, for perfectly ordered crystals, without zero-point energy, spin–orbit coupling, a Hubbard U or long-range dispersion forces. ABINIT's PAW files are the JTH set, which was made with PBE.", "caveats": ["With this program's PAW files, the formation energies of some oxides, nitrides and fluorides lay 0.04 to 0.07 eV per atom from another program's in tests."]}, "structure": {"cell": {"a": 11.047, "b": 7.637, "c": 5.623}, "sites": [["Sr", "4c", 0.0394, 0.25, 0.0379], ["Ta", "8d", 0.1424, 0.5042, 0.5358], ["O", "4c", 0.1462, 0.25, 0.4684], ["O", "4c", 0.3702, 0.25, 0.1384], ["O", "8d", 0.024, 0.5337, 0.2818], ["O", "8d", 0.2137, 0.0494, 0.8584]], "relaxed_in": "r²SCAN", "starting_structure": "a measured one from the Crystallography Open Database", "before_relaxation": {"space_group": "Pnma", "cell": {"a": 11.013, "b": 7.632, "c": 5.621}, "sites": [["Sr", "4c", 0.0387, 0.25, 0.0377], ["Ta", "8d", 0.1426, 0.5042, 0.5362], ["O", "4c", 0.143, 0.25, 0.469], ["O", "4c", 0.371, 0.25, 0.141], ["O", "8d", 0.025, 0.533, 0.28], ["O", "8d", 0.215, 0.049, 0.859]]}}, "values": {"volume_Å3_per_atom": 13.18, "density_g_per_cm3": 7.64, "formation_energy_eV_per_atom": -3.294, "band_gap_eV": 3.8, "least_direct_gap_eV": 3.8, "magnetic_order": "none"}, "measured": ["Measured at an unlisted temperature: a = 11.013 Å, b = 7.632 Å and c = 5.621 Å (Zhurnal Neorganicheskoi Khimii 38, 1071, 1993; COD 1534928). The relaxed volume is 0.4% larger. In the measured cell, the relaxed fractional coordinates put every atom within 0.04 Å of its measured place."], "notes_on_the_results": {"notes": ["Relaxed SrTa₂O₆: space group Pnma, 36 atoms in the primitive cell, 13.18 Å³ per atom, 7.64 g/cm³", "Neighbours: Sr has 8 O at 2.54 to 2.69 Å [1 more O at 3.41 Å]. Ta has 6 O at 1.91 to 2.12 Å [TaO₆ octahedron, uneven bonds, angles 78 to 100°]. O1 has 2 Ta at 1.98 Å (158° apart) and 1 Sr at 2.69 Å. O2 has 2 Ta at 1.97 Å (145° apart) and 1 Sr at 2.61 Å. O3 has 2 Ta at 1.95 and 2.12 Å (102° apart) and 2 Sr at 2.54 and 2.57 Å. O4 has 2 Ta at 1.91 and 2.02 Å (139° apart) and 1 Sr at 2.66 Å. The shortest Ta–Ta distance is 3.17 Å, Sr–Ta 3.59 Å and Sr–Sr 3.94 Å.", "Formation energy: −3.294 eV per atom, from fcc Sr (space group Fm-3m, ferromagnetic in r²SCAN, unlike the real metal; the moments lower it by about 8 meV per atom), bcc Ta (space group Im-3m) and O₂ molecules.", "Magnetism: no moments survive from a start with parallel spins.", "Band gap (r²SCAN): 3.80 eV, direct, at Γ."]}, "run_times": {"this_calculation": ["The learned potential PET-MAD, first guess at the structure, which DFT may not use (36 atoms): 10 s on 4 vCPUs (AMD EPYC).", "ABINIT, r²SCAN single point, 2 runs (36 atoms): 13 min (12 k-points, spin-polarised, light settings) and 14 min (48 k-points) on 16 vCPUs (AMD EPYC).", "The learned potential PET-OMat, finite-difference Hessian to precondition DFT's relaxation (36 atoms): 12 s on 4 vCPUs (Intel Xeon).", "ABINIT, r²SCAN relaxation (36 atoms, 12 k-points, 2 steps): 12 min on 16 vCPUs (AMD EPYC).", "ABINIT, r²SCAN single point with band energies (36 atoms, 24 k-points, bands at 62 k-points): 21 min on 16 vCPUs (AMD EPYC).", "Together these used 16 vCPU-hours."]}}